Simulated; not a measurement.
{"fragment": "CH3CHNHCH3", "formula": "C3H8N", "face": "δ-Ni₂Si(100)", "about": "Part of a network of reactions for the thermal atomic layer deposition of Ni2Si on itself. The slab was cut from the crystal at rev-vdW-DF2's lattice (a = 5.016, b = 3.715, c = 7.040 Å), and is 6.9 Å thick, with its lowest 44% of atoms held and Ni outermost. In rev-vdW-DF2 it had the lowest surface energy, by only 1 to 3%, of 57 endings of 9 low-index faces that aren't polar, each in its smallest cell, at chemical potentials midway between those of the film's equilibria with its two neighbouring solids. In rev-vdW-DF2's tests of this slab with Cl, CO and an adatom, a finer k-mesh than the energies' moved an energy of adsorption by up to 0.007 eV (0.5%), a wider cell (where the site was the same) by 0.009 eV (0.7%), and more held layers by 0.07 eV (5.0%), where the percentages are of those energies' mean size. The film is taken to be this form of the crystal, though it may grow in another, or be amorphous.", "method": "Plane-wave PAW DFT. rev-vdW-DF2 made the structures and vibrations, from starts that learned potentials proposed, and r²SCAN+rVV10, optB88-vdW and RPBE are single points on those structures. optB88-vdW is close kin to rev-vdW-DF2, so their agreement shows little, and RPBE has no dispersion, so it binds large fragments too weakly. A star marks what is adsorbed. Each fragment is alone in its cell on a clean face, where a film that grows is crowded and rough. Energies are electronic, with no zero-point energy unless they say so. The slab is Ni48Si24, with its lowest 32 atoms held, in a cell of 1.05 nm² by 25 Å, with a dipole correction. Its k-mesh is 2×2 shifted for structures and 3×3 for energies, which are extrapolated from a Gaussian smearing of 0.2 eV. Each energy had a search for lower electronic states. rev-vdW-DF2's also tested for a magnet, and the other methods have spin only where it found one. Free molecules and solids were relaxed in rev-vdW-DF2 too, in cells and meshes of their own, and each method has one cutoff for them and the slab. Atoms count as bonded within 1.22 times the sum of their covalent radii plus 0.1 Å, and hollows of different stacking aren't told apart. Wavenumbers are with the slab held still, so by the reduced mass the stretch of a bond to one of its atoms is too low, by up to about half where that atom is much the lighter.", "search": "The learned potential PET-MAD relaxed 112 starts, which were made by docking it at random sites. It then tried 64 changes to the lowest. Another learned potential relaxed 144 more starts. DFT relaxed 5 of the proposed structures.", "known_errors": ["Against 9 binding energies of H, O and small molecules on Ru, Rh and Ir, derived from measurements, the mean absolute error was 0.33 eV (29% of the mean size) in rev-vdW-DF2, 0.49 (43%) in r²SCAN+rVV10, 0.33 (29%) in optB88-vdW and 0.29 (25%) in RPBE. In rev-vdW-DF2, all of them were too strong. RPBE's error is mostly that of NH₃ and two alkanes, which it binds too weakly or not at all. In rev-vdW-DF2, 7 differences between them of over 0.2 eV (0.61 on average) were 25% off, and 100% had the right sign. So rev-vdW-DF2 missed our pass mark (0.2 eV and 25%, with differences under 50% off and 85% right in sign). Trends between faces are barely tested. No measured case had a halogen, a precursor or a large ligand, or was on Mo or a compound.", "A random 75 early fragments were searched again, about three times as hard and from another seed. In rev-vdW-DF2 that found a state over 0.1 eV lower (3% of a mean formation energy) in 6 of them, by at most 0.8 eV. The larger ones among them had had about 50 to 65 starts on PET-MAD, where later ones have 112."], "formation_energy_eV": {"reaction": "3 CH4(g) + NH3(g) → CH3CHNHCH3* + 3.5 H2(g)", "rev-vdW-DF2": 1.62, "r²SCAN+rVV10": 1.77, "optB88-vdW": 1.57, "RPBE": 3.1, "range": "1.53 eV, 76% of their mean size (0.20 eV without RPBE)", "signs": "agree"}, "in_rev-vdW-DF2": {"bonded": "C to 1 Si; N to 1 Ni", "bonds_to_the_slab_Å": {"C5–Si(s)": [1.98], "N7–Ni(s)": [1.98]}, "own_bonds_Å": {"C1–C5": 1.52, "C5–N7": 1.5, "N7–C9": 1.48}, "bader_charge_e": -0.44, "bader_charges_e": {"C1": 0.01, "C5": -0.26, "N7": -0.95, "C9": 0.31}, "work_function_eV": {"clean": 4.95, "with_it": 4.02}, "d_band_centre_of_the_bonded_atoms_when_clean_eV": -1.34, "largest_move_of_a_slab_atom_Å": 0.16, "poses_and_their_eV_above_it_on_the_structures_mesh": [["C to 1 Si; N to 1 Ni", 0.0], ["C to 1 Ni; N to 1 Ni", 0.02], ["C to 1 Ni; N to 1 Ni", 0.09], ["C to 1 Ni; N to 1 Ni", 0.12]], "structure_Å": "C1 0.00 0.00 2.23; H2 -0.55 -0.93 2.03; H3 -0.66 0.83 1.93; H4 0.18 0.07 3.32; C5 1.30 0.03 1.45; H6 1.91 -0.87 1.65; N7 2.15 1.22 1.80; H8 1.52 1.97 2.09; C9 3.12 0.96 2.88; H10 2.63 0.58 3.79; H11 3.65 1.90 3.12; H12 3.85 0.23 2.53; Si(s) 1.18 0.06 -0.53; Ni(s) 2.82 1.79 0.04"}, "run_times": ["a search for a fragment's poses with the learned potential PET-MAD (84 atoms): 469 s on 16 vCPUs (AMD EPYC).", "relaxations with a learned potential, and not DFT (84 atoms): 27 s on one shared H100.", "rev-vdW-DF2 relaxation of a slab, 6 runs (72 to 84 atoms): 23 to 132 s each on 16 vCPUs (AMD EPYC).", "rev-vdW-DF2 single point on a slab, with a search for lower electronic states, 4 runs (72 to 84 atoms): 17 to 1,016 s each on 16 vCPUs (AMD EPYC, Intel Xeon).", "r²SCAN+rVV10 single point on a slab, with a search for lower electronic states, 2 runs (72 to 84 atoms): 100 to 360 s each on 16 vCPUs (AMD EPYC, Intel Xeon).", "optB88-vdW single point on a slab, with a search for lower electronic states, 2 runs (72 to 84 atoms): 37 to 68 s each on 16 vCPUs (AMD EPYC, Intel Xeon).", "RPBE single point on a slab, with a search for lower electronic states, 2 runs (72 to 84 atoms): 30 to 56 s each on 16 vCPUs (AMD EPYC, Intel Xeon).", "rev-vdW-DF2 force constants of an adsorbate by finite differences in the DFT code, 2 runs (84 atoms): 481 to 863 s each on 16 vCPUs (AMD EPYC, Intel Xeon)."]}